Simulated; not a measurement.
{"formula": "Ba2NdMoO6", "space_group": "P-1", "property": "surface energy and band edges", "of": {"face": "(0 1 0)", "termination": "half a plane of Nd, with BaO2 at 1.18 Å beneath it as cut"}, "method": {"name": "r²SCAN+U (U = 2.7 eV on Mo) on a slab", "program": "our DFT code", "known_error": "Magnets with a gap are untested, and on ten faces of other crystals ionisation energies were on average 0.8 eV too low in r²SCAN and 0.4 eV off in HSE06, and up to 1.7 and 1.1 too low. No slab in those tests had a U."}, "notes": ["The slab was started in the crystal's magnetic order, and no other was tried at the face.", "The band edges are the crystal's own, and leave out the face's states in the gap.", "The moments are sizes, for each element's outermost atoms, however deep those lie. Each is within a sphere whose radius is about 0.4 of its atom's shortest bond, so a change in that bond at the face changes the value by that alone.", "The cut leaves half of one plane on each side, and a face that ends in a whole plane can have very different values.", "The cut breaks 12.6 Ba–O (2.81 to 2.83 Å) and 9.4 Nd–O (2.33 to 2.36 Å) bonds per nm², for the two new faces together.", "The band edges leave out the 4f levels of Nd, which may really lie in the gap and set the ionisation energy or the affinity.", "The slab is bare and stoichiometric. A learned potential (PET-OMat) chose its cut and starting positions, from which r²SCAN+U relaxed it, with its middle held. A reconstruction may have been missed.", "The remaining notes are on the crystal's structure and ground state.", "The crystal's structure is within 0.1 Å of space group C2/m.", "Nd is calculated as trivalent, with its 4f electrons held in the core, so their moment and levels are left out. Its PAW file is pslibrary's, regenerated with an added f projector that was set by agreement with VASP.", "The gap in r²SCAN+U may be too narrow, but a U on Mo or W can also open a gap in a crystal that is really a metal.", "r²SCAN+U can choose the wrong magnetic order, or give one to a crystal that really has none.", "A U can give moments to a compound with one d electron that really has none, as it does the metal SrVO₃, and VO₂, whose ions really pair."], "caution": "Some of these results are doubtful; see the notes after them.", "values": {"surface_energy_J_per_m2": 1.21, "ionisation_energy_eV": 1.71, "electron_affinity_eV": 0.77, "gap_at_face_eV": 0.72, "empty_surface_states_below_conduction_bottom_eV": 0.22, "tensile_surface_stress_averaged_over_directions_N_per_m": 0.6, "outer_atoms_move_out_from_slab_middle_A": {"Nd": -0.23}, "moment_within_spheres_of_topmost_atoms_μB": {"Mo": 0.47}, "their_moment_within_spheres_in_the_crystal_μB": {"Mo": 0.52}}, "structure": {"cell": {"a": 6.042, "b": 6.007, "c": 6.081, "alpha": 59.7, "beta": 59.82, "gamma": 88.65}, "sites": [["Ba", "2i", 0.2591, 0.7552, 0.4929], ["Nd", "1a", 0, 0, 0], ["Mo", "1e", 0.5, 0.5, 0], ["O", "2i", 0.2177, 0.6636, 0.055], ["O", "2i", 0.3013, 0.2394, 0.4643], ["O", "2i", 0.3039, 0.2341, -0.0021]], "relaxed_in": "r²SCAN+U (U = 2.7 eV on Mo)", "starting_structure": "a measured one from the Crystallography Open Database", "slab": {"atoms": 100, "thickness_A": 24.7, "surface_cell": {"a": 6.05, "b": 10.51, "gamma": 89.6}}}, "ground_state": {"method": "r²SCAN+U", "program": "our DFT code", "energy_above_hull_meV_per_atom": 4, "magnetic_order_without_4f_moments": "antiferromagnetic"}, "notes_on_the_results": {"notes": ["Those differ slightly, which adds to the error of any difference between the runs, and can by itself fail a check.", "The ionisation energy lies outside the usual range, so it may be wrong.", "The lowest of the face's empty states lies only 0.99 eV under the vacuum level, and so may reach well outside the face.", "A calculation of the band edges in HSE06 failed.", "In the slab's middle, the orbitals that have a U started from the crystal's own filling. Near its faces they went on from a thinner slab's, which had started from that too. The free atoms were slightly shaken. Some or all of the outer Mo ions ended in another filling than the crystal's. The outer ions' other fillings weren't searched, and one may lie lower.", "Another cut of this face, which the learned potential puts about as low or lower, wasn't calculated to the end or failed a check."]}, "run_times": {"this_property": ["The learned potential PET-OMat, first guess at the structure, which DFT may not use (20 atoms): 7 s on 4 vCPUs (Intel Xeon).", "The learned potential PET-OMat, screening and relaxations of candidate slabs, 4 runs (at most 96 atoms): from 1.9 min (1 face) to 5.3 min (12 faces) on 16 vCPUs (AMD EPYC), summing to 12 min.", "Our DFT code, r²SCAN+U relaxation in a fixed cell, 8 runs (spin-polarised): from 78 s (20 atoms, 105 k-points, 6 steps) to 14 min (100 atoms, 12 k-points, cell with vacuum, 8 steps) on 16 vCPUs (AMD EPYC), summing to 46 min.", "Our DFT code, r²SCAN+U single point, 16 runs (spin-polarised): from 21 s (20 atoms, 105 k-points) to 24 min (100 atoms, 15 k-points, cell with vacuum) on 16 vCPUs (AMD EPYC), summing to 70 min.", "Our DFT code, r²SCAN+U single point, 2 runs (100 atoms, 54 k-points, spin-polarised, cell with vacuum): 25 to 41 min each on 32 vCPUs.", "Our DFT code, r²SCAN+U single point with band energies, 5 runs (spin-polarised): from 10 s (20 atoms, 24 k-points, bands at 1 k-point) to 8.3 min (100 atoms, 15 k-points, bands at 17 k-points, cell with vacuum) on 16 vCPUs (AMD EPYC), summing to 20 min.", "Our DFT code, HSE06 single point with band energies, 2 runs (20 atoms, 24 k-points, bands at 3 k-points, spin-polarised): 5.0 to 6.9 min each on 16 vCPUs (AMD EPYC).", "Our DFT code, PBEsol+U single point, 2 runs (20 atoms, 8 k-points, spin-polarised): 12 to 13 s each on 4 vCPUs (AMD EPYC).", "Our DFT code, PBEsol+U search for the lowest filling of the orbitals (20 atoms, 8 k-points, spin-polarised, light settings): 62 s on 4 vCPUs (AMD EPYC).", "Our DFT code, HSE06 single point (40 atoms, 6 k-points, spin-polarised, cell with vacuum): 55 min on 16 vCPUs (AMD EPYC).", "Our DFT code, r²SCAN+U relaxation in a fixed cell (60 atoms, 12 k-points, spin-polarised, cell with vacuum, 13 steps): 73 min on 16 vCPUs (AMD EPYC).", "Our DFT code, HSE06 single point, unfinished, 2 runs (60 atoms, 6 k-points, spin-polarised, cell with vacuum): 5.0 h each on 16 vCPUs (AMD EPYC).", "Together these used 272 vCPU-hours.", "These runs were for 5 cuts of its faces together."]}}